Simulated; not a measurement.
{"formula": "La2NiO4", "space_group": "Cmce", "property": "band gap and magnetic moments under pressure", "method": {"name": "r²SCAN+U (U = 2.4 eV on Ni), from cells of slightly less and more volume with the shape and atoms relaxed, at 0 K", "program": "dft", "known_error": "In our tests of r²SCAN on nine mostly stiff crystals without moments, the gap's dE/d ln V was on average 1.0 eV from the measured one and its dE/dP 7 meV per GPa, though a soft crystal's error per GPa can be many times that, and those tests say nothing of a magnet's slopes."}, "notes": ["The remaining notes are on the crystal's structure and ground state.", "In our tests on oxides of divalent Mn or Ni, the gap in r²SCAN with a U was mostly too narrow, by up to 1.8 eV.", "r²SCAN+U can choose the wrong magnetic order, or give one to a crystal that really has none."], "values": {"gap_slope_with_pressure_meV_per_GPa": -77.5, "gap_slope_with_log_volume_eV": 10.7, "least_direct_gap_slope_with_log_volume_eV": 10.7, "log_moment_slope_with_log_volume": 0.08, "hydrostatic_bulk_modulus_GPa": 139}, "structure": {"cell": {"a": 5.475, "b": 12.445, "c": 5.609}, "sites": [["La", "8f", 0, 0.1366, 0.4873], ["Ni", "4a", 0, 0, 0], ["O", "8e", 0.25, 0.4866, 0.25], ["O", "8f", 0, 0.1778, 0.0526]], "relaxed_in": "r²SCAN+U (U = 2.4 eV on Ni)", "starting_structure": "a measured one from the Crystallography Open Database"}, "ground_state": {"method": "r²SCAN+U", "program": "dft", "energy_above_hull_meV_per_atom": 10, "band_gap_eV": 2.47, "magnetic_order": "antiferromagnetic"}, "notes_on_the_results": {"notes": ["With 2% less and more volume (steps of 0.02 in ln V), and the shape and atoms relaxed, in the same magnetic order, the pressure changes by +2.88 and −2.66 GPa, which is a bulk modulus of 139 GPa. Each 1% of volume changes a by 0.32%, b by 0.21% and c by 0.48%.", "The r²SCAN+U gap changes by −224 meV when squeezed and by +206 meV when stretched, so dE/d ln V is 10.75 eV and dE/dP is −77.5 meV per GPa.", "The least direct gap changes by −222 meV when squeezed and by +207 meV when stretched, so its dE/d ln V is 10.73 eV and its dE/dP is −77.4 meV per GPa.", "The integral of the spin density's size, which is 0.28 μB per atom, changes by −0.18% when squeezed and by +0.15% when stretched, so d ln m/d ln V is 0.08."]}, "run_times": {"this_property": ["r²SCAN+U relaxation in a fixed cell, 9 runs (14 atoms, 200 k-points, spin-polarised): from 23 s (1 step) to 2.4 min (3 steps) on 16 vCPUs (AMD EPYC), summing to 10 min.", "r²SCAN+U single point with band energies, 3 runs (14 atoms, 200 k-points, spin-polarised): from 22 s (bands at 47 k-points) to 30 s (bands at 65 k-points) on 16 vCPUs (AMD EPYC), summing to 76 s.", "Together these used 3.0 vCPU-hours."]}}